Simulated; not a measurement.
{"material": "P6₃/mmc Ti(0001) on P6₃/mmc Pt₂Si₃(0001)", "family": "joints between two conductors", "design": {"substrate": "Pt2Si3", "film": "Ti", "fit": 1}, "method": "One abrupt interface between two stoichiometric slabs in vacuum, at 0 K, with the film strained to the substrate. Indices are on the axes of each space group's standard setting. Each crystal was relaxed beforehand in r²SCAN+rVV10 in VASP. The learned potential PET-MAD ranked its faces and endings, and with D3 chose the arrangement, and but for magnetic metals and some other magnets set the film's thinning and inner displacements and each slab's far face, which DFT holds as they are. r²SCAN+rVV10 in our DFT code (PAW, 480 eV, dipole correction) relaxed up to 6 Å on each side of the interface, and the same atoms of each slab alone, for up to three pairs of endings. The values are those of the pair with the highest work of separation less the cost of its two cuts, which is the potential's less what the bare slabs gain in DFT.", "check_against_measurements": {"summary": "The works were compared with published values for 30 pairs. The 6 pairs of solid elements, whose values rest on estimated surface energies, were 0.27 J/m² off (root mean square), but the 24 of a metal on a carbide, nitride or boride, mostly measured as liquid drops and then raised by 28% (the median by which the solid metals' calculated surface energies exceed their liquids' measured surface tensions), were 1.3 J/m² too high on average, and their differences hardly beat predicting none (1.15 against 1.26 J/m²). The work functions of 41 faces, nearly all of elements, were 0.31 eV off, and 0.11 eV too low on average. Works between other compounds, and the distance, are unchecked. About a fifth of the library was added after this comparison: most of its magnets, ordered alloys and semimetals, every crystal of over 24 atoms, and those with Pr, Nd or a noble gas.", "properties": {"work of separation": {"bar": "missed, with an error in a change of 1.18 J/m², against a bar of 0.45 and 1.44 for predicting no change", "least_change_taken_as_resolved": "1.45 J/m²"}, "contact potential": {"bar": "missed, with an error in a change of 0.41 eV, against a bar of 0.30 and 0.82 for predicting no change", "least_change_taken_as_resolved": "0.45 eV"}}}, "warnings": ["Nothing tests how far the two crystals would react in time, or whether this interface could be grown. Other faces, endings or oxygen contents can give very different values."], "substrate": {"formula": "Pt2Si3", "space_group": "P6_3/mmc", "lattice_lengths_A": [3.903, 3.903, 12.003], "face": "(0001)", "cells_in_the_ending": 1, "outer_planes_before_relaxing": "Si, Pt at 0.9 Å, Si at 2.2 Å", "on_the_relaxed_bare_face": "each element's outermost atom lies at a depth of 0.0 Å for Si and 0.7 Å for Pt", "bare_work_function_eV": 4.41}, "film": {"formula": "Ti", "space_group": "P6_3/mmc", "lattice_lengths_A": [2.93, 2.93, 4.638], "face": "(0001)", "cells_in_the_ending": 1, "outer_planes_before_relaxing": "Ti, Ti at 2.3 Å", "note": "The lattice lengths are the unstrained crystal's, and the bare levels the strained film's.", "bare_work_function_eV": 4.65}, "fit": "7 cells of Ti(0001) on 4 of Pt₂Si₃(0001), with [41-50] along [11-20], in 52.8 Å² and 75 atoms; the film is strained by +0.7% and +0.7% in the plane and −0.3% along its normal", "values": {"work_of_separation_J_per_m2": 4.4, "shortest_distance_across_A": 2.48, "contact_potential_eV": 0.25}, "standard_errors": {}, "definitions": {"work_of_separation_J_per_m2": "The energy to part the interface into two relaxed slabs, with the film still strained.", "shortest_distance_across_A": "The shortest distance between an atom of the substrate and one of the film.", "contact_potential_eV": "The film's work function less the substrate's, on the bare faces that join."}, "search": ["the learned potential PET-MAD, with D3's dispersion, relaxed 48 placings of 3 pairs of endings, and has a work of separation of 4.65 J/m² for this one", "Pt₂Si₃ ends, before relaxing and in one cell of its face, in Si, Pt at 0.9 Å, Si at 2.2 Å", "Ti ends, before relaxing and in one cell of its face, in Ti, Ti at 2.3 Å"], "other_endings": ["in the same DFT with Pt₂Si₃ ending in Si, Pt at 1.4 Å, Si at 2.2 Å, which ranks 0.59 J/m² behind: contact potential +0.49 eV and work of separation 3.88 J/m², with a bare work function of 4.16 eV for Pt₂Si₃ and Ti–Si nearest across (its joined cell's furthest atom, of Si, moved 0.56 Å)", "in the same DFT with Pt₂Si₃ ending in Pt, Si at 0.9 Å, Si at 2.4 Å, which ranks 0.62 J/m² behind: contact potential +0.24 eV and work of separation 3.89 J/m², with a bare work function of 4.42 eV for Pt₂Si₃ and Ti–Pt nearest across (its joined cell's furthest atom, of Ti, moved 0.58 Å)"], "bonding": "shortest distance across 2.48 Å (Ti–Si, the film's atom first); contacts within 1.17 times their covalent radii and 0.7 Å of both atoms' shortest: Ti–Si 28.4 per nm² at 2.48–2.89 Å, Ti–Pt 22.7 per nm² at 2.89–3.00 Å", "structure": {"cell_A": [[7.805, 0.0, 0.0], [-3.903, 6.759, 0.0], [0.0, 0.0, 34.56]], "symbols": "Si Pt Si Pt Si Si Pt Si Pt Si Si Pt Si Pt Si Si Pt Si Pt Si Si Pt Si Pt Si Si Pt Si Pt Si Si Pt Si Pt Si Si Pt Si Pt Si Ti Ti Ti Ti Ti Ti Ti Ti Ti Ti Ti Ti Ti Ti Ti Ti Ti Ti Ti Ti Ti Ti Ti Ti Ti Ti Ti Ti Ti Ti Ti Ti Ti Ti Ti", "substrate_atoms": 40, "positions_from_the_learned_potential_A": [[1.96, 1.15, 6.82], [0.01, 2.27, 7.5], [0.0, 0.02, 8.74], [-0.01, 2.25, 10.21], [1.94, 1.13, 11.08], [-0.05, 2.24, 12.61], [1.95, 1.13, 13.38], [0.06, 0.05, 14.51], [1.98, 1.11, 16.11], [0.48, 2.92, 16.79], [0.01, 4.53, 6.82], [-1.94, 5.65, 7.5], [-1.95, 3.4, 8.74], [-1.96, 5.63, 10.21], [-0.01, 4.51, 11.08], [-1.91, 5.6, 12.6], [0.01, 4.46, 13.54], [5.85, 3.39, 15.0], [-0.42, 5.05, 16.26], [-2.76, 5.69, 16.79], [5.86, 1.15, 6.82], [3.91, 2.27, 7.5], [3.91, 0.02, 8.74], [3.89, 2.25, 10.21], [5.85, 1.13, 11.08], [3.92, 2.31, 12.61], [5.8, 1.15, 13.54], [3.83, 0.03, 14.52], [6.55, 1.22, 16.26], [4.28, 1.53, 16.8], [3.91, 4.53, 6.82], [1.96, 5.65, 7.5], [1.96, 3.4, 8.74], [1.94, 5.63, 10.21], [3.9, 4.51, 11.08], [1.95, 5.64, 12.65], [3.95, 4.54, 13.55], [1.96, 3.31, 14.51], [3.63, 3.87, 16.27], [1.94, 5.65, 16.84], [0.85, 4.34, 27.74], [2.53, 4.02, 25.58], [0.85, 4.34, 23.23], [2.47, 3.99, 21.01], [0.76, 4.42, 18.85], [-1.93, 3.37, 27.74], [-0.26, 3.05, 25.58], [-1.94, 3.38, 23.23], [-0.39, 2.91, 20.82], [-1.94, 3.38, 18.16], [0.3, 1.44, 27.74], [1.97, 1.12, 25.58], [0.29, 1.45, 23.23], [1.96, 1.12, 20.88], [0.33, 1.14, 18.59], [3.08, 2.41, 27.74], [4.76, 2.09, 25.58], [3.08, 2.41, 23.23], [4.67, 2.27, 20.83], [2.79, 2.53, 18.59], [5.31, 0.48, 27.74], [6.99, 0.16, 25.58], [5.31, 0.48, 23.23], [7.03, 0.14, 21.01], [5.42, 0.52, 18.86], [3.64, 5.3, 27.74], [-2.49, 4.99, 25.58], [3.64, 5.31, 23.23], [-2.31, 4.96, 20.83], [3.61, 5.2, 18.85], [-1.38, 6.27, 27.74], [0.3, 5.95, 25.58], [-1.38, 6.27, 23.23], [0.28, 6.01, 21.01], [-1.13, 6.46, 18.58]], "relaxed_positions_A": [[1.96, 1.15, 6.82], [0.01, 2.27, 7.5], [0.0, 0.02, 8.74], [-0.01, 2.25, 10.21], [1.94, 1.13, 11.08], [-0.04, 2.25, 12.62], [1.95, 1.14, 13.42], [0.05, 0.04, 14.61], [1.95, 1.13, 16.15], [0.35, 2.79, 16.93], [0.01, 4.53, 6.82], [-1.94, 5.65, 7.5], [-1.95, 3.4, 8.74], [-1.96, 5.63, 10.21], [-0.01, 4.51, 11.08], [-1.92, 5.61, 12.62], [0.03, 4.47, 13.53], [5.84, 3.39, 14.95], [-0.36, 4.93, 16.23], [-2.61, 5.68, 16.94], [5.86, 1.15, 6.82], [3.91, 2.27, 7.5], [3.91, 0.02, 8.74], [3.89, 2.25, 10.21], [5.85, 1.13, 11.08], [3.91, 2.31, 12.62], [5.8, 1.14, 13.53], [3.85, 0.04, 14.61], [6.38, 1.22, 16.23], [4.18, 1.68, 16.94], [3.91, 4.53, 6.82], [1.96, 5.65, 7.5], [1.96, 3.4, 8.74], [1.94, 5.63, 10.21], [3.9, 4.51, 11.08], [1.95, 5.64, 12.64], [3.93, 4.56, 13.53], [1.94, 3.32, 14.61], [3.69, 4.0, 16.24], [1.94, 5.64, 16.85], [0.83, 4.34, 27.75], [2.51, 4.02, 25.58], [0.83, 4.35, 23.23], [2.42, 3.99, 21.04], [0.72, 4.47, 18.87], [-1.95, 3.38, 27.75], [-0.28, 3.06, 25.58], [-1.96, 3.38, 23.23], [-0.4, 2.86, 20.8], [-1.96, 3.38, 18.24], [0.28, 1.45, 27.75], [1.95, 1.13, 25.58], [0.27, 1.45, 23.23], [1.95, 1.13, 20.96], [0.33, 1.01, 18.65], [3.06, 2.41, 27.75], [4.74, 2.09, 25.58], [3.06, 2.42, 23.23], [4.62, 2.3, 20.81], [2.65, 2.59, 18.66], [5.29, 0.48, 27.75], [6.97, 0.16, 25.58], [5.29, 0.49, 23.23], [7.03, 0.11, 21.04], [5.45, 0.52, 18.88], [3.62, 5.31, 27.75], [-2.51, 4.99, 25.58], [3.62, 5.31, 23.23], [-2.28, 4.99, 20.8], [3.57, 5.16, 18.88], [-1.4, 6.27, 27.75], [0.28, 5.96, 25.58], [-1.4, 6.28, 23.23], [0.29, 6.04, 21.04], [-1.04, 6.55, 18.65]], "largest_force_eV_per_A": 0.071}, "run_times": ["structure search with the learned potential PET-MAD and D3 (75 atoms): 149 s on 16 vCPUs (AMD EPYC).", "r²SCAN+rVV10 relaxation of a slab in our DFT code, 7 runs (35 to 75 atoms): 47 to 329 s each on 16 vCPUs (AMD EPYC, Intel Xeon).", "r²SCAN+rVV10 single point of a slab in our DFT code, 7 runs (35 to 75 atoms): 23 to 259 s each on 16 vCPUs (AMD EPYC, Intel Xeon)."]}